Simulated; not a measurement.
{"formula": "Ca3Cu4Zn4", "space_group": "I-43m", "property": "orbital make-up of the electronic states", "method": {"name": "r²SCAN, with Löwdin's projections of the states", "program": "our DFT code", "known_error": "In our tests on 61 crystals, our DFT code and VASP agreed within 0.05 eV on a centre and 1 point on a share nine times in ten, but another choice of orbitals often changes a share by 10 to 60% of itself, and typically moves a centre by 0.1 eV, or by 0.3 for an early metal's d and 0.7 for a metal's p."}, "notes": ["Our DFT code projects the states on free atoms' orbitals, made orthogonal by Löwdin's method, and our own script averages over energy, so counts and shares are approximate.", "A shell's centre is the mean energy of the middle 80% of its filled states, over all its element's atoms, and its marks are the means around their 10% and 90% points. Its count includes its share of the bonds, so a formally empty shell has one too.", "In our tests against measurement (in arXiv:1505.05245 and arXiv:2007.11150), r²SCAN put the d states of Zn and Cd 1.6 to 3.2 eV too high.", "Energies are from the Fermi level, and states are counted down to −12 eV, or −17 for Zn 3d. A shell may have gaps between its marks, so its centre is a mean and needn't be a level. Weight in a distant band can pull a mark far out, and the centre too.", "Densities of states are of both spins, and are converged to about 5%, except beside narrow peaks and in dips. Those at the Fermi level are averaged over about 0.1 eV, so beside a steep edge they take in its tail.", "The empty d shell of Ca is projected on for the shares, and not for the counts.", "The d shell of Ca is wide enough to take in part of the neighbours' states, so its weight at the Fermi level can be too high."], "caution": "Some of these results are doubtful; see the notes after them.", "structure": {"cell": {"a": 7.468}, "sites": [["Ca", "6b", 0, 0.5, 0.5], ["Cu", "8c", 0.12, 0.12, 0.12], ["Zn", "8c", 0.3015, 0.3015, 0.3015]], "relaxed_in": "r²SCAN", "starting_structure": "a calculated one from the Alexandria database"}, "values": {"filled_shells": {"Cu 3d": {"electrons_per_atom": 9.8, "centre_eV": -3.22, "lower_mark_eV": -4.3, "upper_mark_eV": -2.5}, "Zn 3d": {"electrons_per_atom": 10.0, "centre_eV": -7.37, "lower_mark_eV": -7.5, "upper_mark_eV": -7.2}}, "states_at_the_fermi_level_per_eV_per_atom": 0.37, "mean_states_per_eV_per_atom_in_ranges_from_the_fermi_level": {"−1.5 to 0 eV": 0.4, "−0.3 to 0 eV": 0.42, "0 to 0.3 eV": 0.4, "0 to 1.5 eV": 0.42}, "shares_at_the_fermi_level_percent": {"Ca 3d": 28, "Cu 3d": 7, "the rest": 65}, "states_at_the_fermi_level_per_eV_per_atom_of_its_element": {"Ca 3d": 0.38, "Cu 3d": 0.07, "Zn 3d": 0.005}}, "ground_state": {"method": "r²SCAN", "program": "our DFT code", "energy_above_hull_meV_per_atom": 26, "magnetic_order": "none"}, "notes_on_the_results": {"notes": ["Within 1.5 eV of the Fermi level the density of states, per eV and atom and averaged over about 0.1 eV, is highest (0.67) at +0.35 eV. It stays above half of that from +0.08 to +1.28 eV. Within 1.5 eV of the Fermi level it is lowest (0.23) at the upper end of that range.", "The rest of the states lies in shells that aren't named, such as most elements' outer s, or in no orbital, as between the atoms. At the Fermi level it is so large that the named shells are a poor description. Most metals' empty p shells aren't projected on, so their neighbours' counts and shares take in part of that weight."]}, "run_times": {"this_property": ["Our DFT code, r²SCAN single point with density of states, 2 runs (11 atoms, 7×7×7 k-mesh, 13×13×13 k-mesh for the density of states): 20 to 23 s each on 16 vCPUs (AMD EPYC).", "Of these, the runs added for the analysis of the shells (methods run: r²SCAN) used 5.3 vCPU-minutes.", "Of these, the runs added for the analysis of the Fermi level (methods run: r²SCAN) used 6.1 vCPU-minutes.", "A calculation may also rest on runs that weren't added for it."]}}